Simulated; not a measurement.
{"formula": "FeAlF5", "space_group": "Immm", "property": "orbital make-up of the electronic states", "method": {"name": "r²SCAN+U (U = 2.5 eV on Fe), with Löwdin's projections of the states", "program": "our DFT code", "known_error": "In our tests on eleven compounds of Cr to Ni, VASP's U, which acts on other orbitals than our DFT code's, gave the d states 1 to 9 points more of the valence edge, in one made the lowest empty state another band's, and moved the d states' centre up by up to 0.4 eV and the anion's p down by up to 0.6 in the five where those were compared, while another choice of orbitals often changes a share by 10 to 60% of itself."}, "notes": ["Our DFT code projects the states on free atoms' orbitals, made orthogonal by Löwdin's method, and our own script averages over energy, so counts and shares are approximate.", "A shell's centre is the mean energy of the middle 80% of its filled states, over all its element's atoms, and its marks are the means around their 10% and 90% points. Its count includes its share of the bonds, so a formally empty shell has one too.", "What a shell has below the lowest energy that is counted, as in the 2s bands of N, O and F, is left out, so its count can be short.", "Energies are from the valence-band top, and states are counted down to −12 eV. A shell may have gaps between its marks, so its centre is a mean and needn't be a level. Weight in a distant band can pull a mark far out, and the centre too.", "The U lowers the filled states of the shell that it acts on and raises the empty ones, so these figures depend on its size.", "The shares of the highest filled and the lowest empty state are means over any states that are degenerate with them. Those within 0.3 eV can differ, since a flatter band nearby can outweigh that state.", "The rest of the states lies in shells that aren't named, such as most elements' outer s, or in no orbital, as between the atoms. Most metals' empty p shells aren't projected on, so their neighbours' counts and shares take in part of that weight.", "The remaining notes are on the crystal's structure and ground state.", "In our tests on five chlorides and bromides, the gap in r²SCAN with a U was up to 1.5 eV too narrow. We have tested no fluoride, whose gap may be several eV too narrow.", "r²SCAN+U can choose the wrong magnetic order, or give one to a crystal that really has none."], "caution": "The crystal's structure or ground state is in some doubt; see the notes after the results.", "values": {"filled_shells": {"Fe 3d": {"electrons_per_atom": 6.1, "centre_eV": -3.09, "lower_mark_eV": -6.2, "upper_mark_eV": -0.2}, "Al 3p": {"electrons_per_atom": 0.5, "centre_eV": -6.64, "lower_mark_eV": -8.2, "upper_mark_eV": -4.5}, "F 2p": {"electrons_per_atom": 5.7, "centre_eV": -5.17, "lower_mark_eV": -7.4, "upper_mark_eV": -3.4}}, "shares_within_0.3_eV_of_the_valence_band_top_percent": {"Fe 3d": 96, "F 2p": 3, "the rest": 1}, "shares_within_0.3_eV_of_the_conduction_band_bottom_percent": {"Fe 3d": 96, "F 2p": 3, "the rest": 1}, "shares_of_the_highest_filled_state_percent": {"Fe 3d": 96, "F 2p": 3, "the rest": 1}, "shares_of_the_lowest_empty_state_percent": {"Fe 3d": 96, "F 2p": 3, "the rest": 1}}, "structure": {"cell": {"a": 3.564, "b": 6.205, "c": 7.476}, "sites": [["Fe", "2a", 0, 0, 0], ["Al", "2c", 0.5, 0.5, 0], ["F", "2d", 0.5, 0, 0.5], ["F", "4h", 0, 0.2926, 0.5], ["F", "4i", 0, 0, 0.2605]], "relaxed_in": "r²SCAN+U (U = 2.5 eV on Fe)", "starting_structure": "a measured one from the Crystallography Open Database"}, "ground_state": {"method": "r²SCAN+U", "program": "our DFT code", "energy_above_hull_meV_per_atom": 16, "magnetic_order": "antiferromagnetic"}, "notes_on_the_results": {"notes": ["The remaining notes are on the crystal's structure and ground state.", "The electrons with a U may settle in several states, and this is the lowest that a search found in this cell."]}, "run_times": {"this_property": ["Our DFT code, r²SCAN+U single point with density of states (14 atoms, 144 k-points, 1,296-point k-mesh for the density of states, spin-polarised): 23 s on 16 vCPUs (AMD EPYC)."]}}